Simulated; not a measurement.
{"formula": "PtV2Te6", "space_group": "C2/m", "property": "Bader charges", "method": {"name": "r²SCAN+rVV10, with Bader's analysis of the density", "program": "our DFT code", "known_error": "In our tests on over 100 crystals, our DFT code's and VASP's mean charges of an element differed by 0.01 e in the median, and by about 0.3 e at most, in perchlorates, where our DFT code's match a calculation with all the electrons."}, "notes": ["Sites are numbered by element in the order of the structure's list, and are given only where an element's atoms differ by 0.05 e or more.", "A Bader charge is not an oxidation state: in a salt it's usually smaller, and in an alloy it also counts how the atoms share the space.", "Our own script averages the atoms' charges, and gives any maximum of the density on a bond between two like atoms of a non-metal or metalloid to those atoms.", "Electrons between the atoms, as in an electride, count as an atom's unless the density has a maximum there.", "The values leave out spin–orbit coupling.", "The remaining notes are on the crystal's structure and ground state.", "r²SCAN+rVV10 can give a metal moments that are too large, or that the real one lacks, and can choose the wrong order."], "values": {"mean_charges_e": {"Pt": -0.43, "V": 1.11, "Te": -0.3}, "charges_of_unlike_sites_e": {"Te1": -0.27, "Te2": -0.63, "Te3": 0.01}, "mean_basin_volumes_Å3": {"Pt": 20.7, "V": 11.5, "Te": 31.8}}, "structure": {"cell": {"a": 13.852, "b": 3.867, "c": 9.032, "beta": 104.07}, "sites": [["Pt", "2a", 0, 0, 0], ["V", "4i", 0.3151, 0, 0.6381], ["Te", "4i", 0.0398, 0, 0.3079], ["Te", "4i", 0.3196, 0, 0.3468], ["Te", "4i", 0.3617, 0, 0.9526]], "relaxed_in": "r²SCAN+rVV10", "starting_structure": "a calculated one from the Alexandria database"}, "ground_state": {"method": "r²SCAN+rVV10", "program": "our DFT code", "energy_above_hull_meV_per_atom": 67, "magnetic_order": "antiferromagnetic"}, "run_times": {"this_property": ["Our DFT code, r²SCAN+rVV10 single point with Bader charges (18 atoms, 216 k-points, spin-polarised): 99 s on 16 vCPUs (AMD EPYC)."]}}